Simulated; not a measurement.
{"formula": "BaYCuCoO5", "space_group": "P4mm", "property": "piezoelectric response", "method": {"name": "r²SCAN+U (U = 2.3 eV on Co), from the Berry phases and stresses of strained cells, the Born charges and the vibrations at Γ, at 0 K, with those charges from Berry phases, and with the electronic permittivity in HSE06, in its magnetic order", "program": "dft", "known_error": "In our tests of r²SCAN on three crystals like wurtzite, d₃₃ was 2 to 20% from the measured one, and a soft crystal's coefficients, or those whose electrons' and atoms' parts largely cancel, can be much further off; none of those tests was on a magnet."}, "notes": ["Perturbation theory here doesn't take r²SCAN with spin, so the electronic permittivity, on which k² and g rest in part, is HSE06's. In our tests HSE06's electronic permittivity was 5% below the measured one in MnO, and 7 to 25% below PBEsol+U's in four oxides.", "The coefficients are the independent ones of one domain, in Voigt's notation, with x along a and y in the plane of a and b. e is for a held strain, and d for a free crystal. Both change sign in the inverted crystal.", "The remaining notes are on the crystal's structure and ground state.", "r²SCAN binds monovalent Cu in oxides too weakly against divalent Cu and the metal, by about 0.1 eV for each Cu atom in our test against measurement. So it makes Cu₂O unstable against CuO and Cu, though the real one is stable.", "r²SCAN+U can choose the wrong magnetic order, or give one to a crystal that really has none."], "caution": "The crystal's structure or ground state is in some doubt; see the notes after the results.", "values": {"largest_longitudinal_e_C_per_m2": 2.01, "largest_longitudinal_d_pC_per_N": 18.0, "largest_shear_d_pC_per_N": 14.9, "size_of_hydrostatic_d_pC_per_N": 13.8, "largest_longitudinal_g_mV_m_per_N": 88.6, "largest_thickness_coupling_k2_percent": 15.8, "largest_shear_thickness_coupling_k2_percent": 8.4, "largest_clamped_film_e31f_C_per_m2": 0.74, "largest_harvesting_figure_GPa": 2.7, "e_C_per_m2": {"e15": 0.15, "e31": 0.35, "e33": 2.01}, "d_pC_per_N": {"d15": 2.9, "d31": -2.1, "d33": 18.0}, "elastic_constants_GPa": {"C11": 264, "C12": 166, "C13": 69.7, "C33": 128, "C44": 51.1, "C66": 127}}, "structure": {"cell": {"a": 3.866, "c": 7.622}, "sites": [["Ba", "1a", 0, 0, 0], ["Y", "1a", 0, 0, 0.4782], ["Cu", "1b", 0.5, 0.5, 0.2634], ["Co", "1b", 0.5, 0.5, 0.7228], ["O", "1b", 0.5, 0.5, 0.9567], ["O", "2c", 0.5, 0, 0.2835], ["O", "2c", 0.5, 0, 0.6543]], "relaxed_in": "r²SCAN+U (U = 2.3 eV on Co)", "starting_structure": "a calculated one from the Alexandria database"}, "ground_state": {"method": "r²SCAN+U", "program": "dft", "energy_above_hull_meV_per_atom": 1, "magnetic_order": "antiferromagnetic"}, "notes_on_the_results": {"notes": ["The longitudinal e is largest in size along c, at +2.01 C/m². Of that, −0.18 comes from the electrons with the atoms held, and +2.19 from the atoms' shifts, to which the vibration at 113 cm⁻¹ (63% Ba, 17% O and 13% Cu, by kinetic energy) gives +1.33.", "A plate's most nearly longitudinal thickness vibration has a coupling k² of up to 15.8%, with the plate's normal along c. Along it, the static permittivity with the cell held is 19.0, and the stiffness against stretching is 128 GPa. A shear thickness vibration's k² is up to 8.4%, with the normal along (x, y, z) = (0.41, 0.41, 0.81). Its motion is along (x, y, z) = (−0.42, −0.42, 0.80), with an e of 0.97 C/m² in size and a stiffness at zero field of 64.1 GPa. The static permittivity along that normal is 18.0.", "In a film that its substrate holds in the plane, the transverse coefficient e₃₁,f, which is the charge on its faces for a stretch in the plane, is up to 0.74 C/m² in size, with the film's normal along c. With that normal, e₃₁,f is −0.74 C/m² for any stretch in the plane. Of the −0.74, +0.29 comes from the electrons with the atoms held, and −1.03 from the atoms' shifts, to which the vibration at 113 cm⁻¹ (63% Ba, 17% O and 13% Cu, by kinetic energy) gives −0.74. The harvesting figure e₃₁,f²/ε is up to 2.7 GPa, with the normal along c, where the film's relative permittivity is 22.6.", "In size, the largest longitudinal d is 18.0 pC/N, along c. The largest voltage coefficient g of a plate with electrodes on its faces, which is d over the free crystal's permittivity, both along its normal, is 88.6 mV m/N, along c. The largest shear coefficient of any cut is 14.9 pC/N in size, with the field along any direction 37° from c, and the shear in a plane that contains the field. The hydrostatic coefficient, which is the polarisation that an equal pressure on all sides gives, is 13.8 pC/N in size. For a field along the polar axis, in whichever sense gives the larger result, the least of the three principal strain coefficients is −2.1 pC/N.", "For comparison, the crystal was relaxed again and calculated wholly in PBEsol, with a U of 3.32 eV on Co and 7 eV on Cu. Its volume there is 1.4% smaller. Its gap on the k-mesh is then 0.84 eV. That gives a largest longitudinal e of 2.12 C/m² and d of 16.6 pC/N. That relaxation, and any run in PBEsol with phonons or Berry phases, count in this record's times, but not in its values.", "The remaining notes are on the crystal's structure and ground state.", "One compound that might be among its lowest competing phases, Cu₅Co₁₉O₃₂ (structure by analogy, space group R3m, with 56 atoms in its primitive cell), went uncalculated, so the energy above the hull may be too low.", "The crystal has moments on Cu, which has no U, and in our tests on such compounds the gap in r²SCAN+U was typically a third of HSE06's."]}, "run_times": {"this_property": ["r²SCAN+U finite-difference Γ-point phonons with their ground state (18 atoms, 100 k-points, spin-polarised): 13 min on 16 vCPUs (Intel Xeon).", "r²SCAN+U single point with Berry-phase polarisation, 27 runs (18 atoms, spin-polarised): from 19 s to 2.1 min (both of those: 7×7×7 k-mesh) on 16 vCPUs, summing to 23 min.", "HSE06 single point (18 atoms, 32 k-points, spin-polarised): 3.4 min on 16 vCPUs (AMD EPYC).", "HSE06 DFPT permittivity and Born charges with their ground state (18 atoms, 32 k-points, further k-points of its own for the field's response, spin-polarised): 4.2 min on 32 vCPUs (AMD EPYC).", "PBEsol+U single point, 6 runs (18 atoms, spin-polarised): from 11 s (32 k-points, light settings) to 41 s (256 k-points) on 4 vCPUs (AMD EPYC), summing to 2.2 min.", "PBEsol+U search for the lowest filling of the orbitals, 2 runs (18 atoms, 16 k-points, spin-polarised, light settings): 15 to 47 s each on 4 vCPUs (AMD EPYC).", "PBEsol+U relaxation (18 atoms, 100 k-points, spin-polarised, 8 steps): 23 s on 16 vCPUs (AMD EPYC).", "PBEsol+U single point with band energies, 2 runs (18 atoms, 200 k-points, spin-polarised): 18 s (bands at 24 k-points) and 27 s (bands at 62 k-points) on 16 vCPUs (AMD EPYC).", "PBEsol+U DFPT Γ-point phonons, permittivity and Born charges with their ground state (18 atoms, 100 k-points, further k-points of its own for the field's response, spin-polarised): 2.5 min on 16 vCPUs (AMD EPYC).", "PBEsol+U single point with Berry-phase polarisation (18 atoms, 6×6×6 k-mesh, spin-polarised): 36 s on 4 vCPUs (AMD EPYC).", "PBEsol+U single point with Berry-phase polarisation, 4 runs (18 atoms, 6×6×6 k-mesh, spin-polarised): 22 to 37 s each on 16 vCPUs (AMD EPYC), summing to 1.9 min.", "Together these used 15 vCPU-hours."]}}